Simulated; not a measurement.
{"formula": "Ba2Cu3O4Cl2", "space_group": "I4/mmm", "property": "sound speeds, the Debye temperature, and rough estimates of the thermal conductivity", "method": {"name": "Christoffel's equation for sound, starting from the crystal as relaxed in r²SCAN", "program": "dft", "run_in": "r²SCAN", "by_quantity": ["Debye temperature, longitudinal speed of sound, transverse speed of sound: r²SCAN, from the elastic constants"], "in_general": "The elastic constants, from strained cells in the ground state's own method, give the speeds and the Debye temperature. Cahill's model gives the conductivity of a glass, and Slack's formula a rough one for the crystal, with no scattering calculated and the anharmonicity guessed from Poisson's ratio. In our test on 51 measured crystals, with r²SCAN's elastic constants, Slack's was typically off by a factor of 2.6, either way. The ground state's own program gives the stresses. Our own scripts fit the elastic constants to them, and apply the published formulas.", "caveats": ["The ground state's runs didn't search the filling of the open d or f shell, so a state of lower energy, perhaps with a gap, may have been missed."]}, "values": {"longitudinal_sound_speed_of_a_polycrystal_in_km/s": 4.44, "shear_sound_speed_of_a_polycrystal_in_km/s": 2.38, "Debye_mean_of_the_sound_speeds_in_km/s": 2.46, "highest_sound_speed_in_any_direction_in_km/s": 6.24, "lowest_sound_speed_in_any_direction_in_km/s": 1.84, "acoustic_impedance_of_a_polycrystal_in_MRayl": 20.7, "Debye_temperature_from_the_elastic_constants_in_K": 273, "least_lattice_thermal_conductivity_at_300_K_by_Cahill's_model_in_W/(m_K)": 0.66, "lattice_thermal_conductivity_at_300_K_by_Slack's_formula_in_W/(m_K)": null}, "structure": {"cell": {"a": 5.495, "c": 14.151}, "sites": [["Ba", "4e", 0, 0, 0.3623], ["Cu", "2a", 0, 0, 0], ["Cu", "4c", 0, 0.5, 0], ["O", "8h", 0.2475, 0.2475, 0], ["Cl", "4d", 0, 0.5, 0.25]], "relaxed_in": "r²SCAN", "starting_structure": "a measured one from the Crystallography Open Database"}, "notes_on_the_results": {"notes": ["Sound, from the elastic constants by the DFT code's r²SCAN: in a polycrystal 4.44 km/s lengthwise and 2.38 in shear, from a bulk modulus of 56.9 GPa, a shear modulus of 26.4 GPa and a density of 4.66 g/cm³. Its acoustic impedance is 20.7 MRayl.", "The three waves' speeds in km/s are 6.24, 2.73 and 1.84 along a; 2.91, 1.84 and 1.84 along c. Over all directions they range from 1.84 to 6.24.", "Debye temperature: 273 K, from a mean speed of 2.46 km/s, which is over the single crystal's directions and weights the slowest waves most.", "Cahill's model gives 0.66 W/(m K) at 300 K for the conductivity that its lattice would have as a glass, which is roughly the least that it could have.", "In r²SCAN it is a metal, whose electrons carry and scatter heat, so Slack's estimate is left out."]}, "run_times": {"this_calculation": ["r²SCAN relaxation in a fixed cell for the elastic constants, 7 runs (11 atoms, 13×13×13 k-mesh, spin-polarised): from 3.3 min (3 steps) to 56 min (7 steps) on 16 vCPUs, summing to 2.2 h."]}}